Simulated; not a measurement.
{"formula": "SrPt2Ga2", "space_group": "P4/nmm", "property": "optical response and colour of a metal", "method": {"name": "r²SCAN", "program": "dft", "known_error": "In our tests on 21 metals, its reflectance near 633 nm missed the measured one by 4 percentage points in the median, but by 19 to 28 in copper, TiN and AuAl₂, and in an earlier test by 38 in VN."}, "notes": ["The spectrum is that of independent particles, without local fields or spin–orbit coupling. The free electrons' damping isn't calculated, but taken as 0.1 eV. The transitions between bands are smeared by 0.1 eV, and their lifetimes, which would smooth peaks and dips, are left out.", "A reflectance is a flat surface's at normal incidence, and the colour is that of its mirror reflection in daylight. They and ε are means over polarisations. The film is free-standing and has that mean ε, and the sunlight is AM1.5G. The sphere is far smaller than the wavelength, and a value for a range is a mean over photon energy.", "The lowest plasmon is taken as the first energy at which ε₁ rises through zero with an ε₂ under 2, or under 5 if that zero is sharp. The strongest peak of energy loss can lie far higher. Over 8 eV ε₁ often grazes zero, so the plasmon can be many eV wide, and another zero could have counted. Its energy hasn't been tested against measurement."], "structure": {"origin_choice": 2, "cell": {"a": 4.42, "c": 10.131}, "sites": [["Sr", "2c", 0.25, 0.25, 0.2465], ["Pt", "2a", 0.75, 0.25, 0], ["Pt", "2c", 0.25, 0.25, 0.6278], ["Ga", "2b", 0.75, 0.25, 0.5], ["Ga", "2c", 0.25, 0.25, 0.877]], "relaxed_in": "r²SCAN", "starting_structure": "a calculated one from the Alexandria database"}, "values": {"unscreened_plasma_energy_of_free_electrons_eV": 4.75, "least_unscreened_plasma_energy_over_polarisations_eV": 3.18, "polarisation_of_plasmon_and_onset": "across c", "lowest_plasmon_eV": 12.73, "interband_onset_eV": null, "reflectance_percent": {"450 nm": 56, "550 nm": 61, "633 nm": 63, "650 nm": 63}, "permittivity_at_633_nm": {"ε1": -9.4, "ε2": 15}, "interband_ε2": {"0.5 eV": 87, "0.75 eV": 66, "1 eV": 35, "1.25 eV": 26, "1.5 eV": 18, "2 eV": 14, "3 eV": 6.6, "5 eV": 4.8}, "plasmonic_quality_−ε1/ε2_at_633_nm": 0.65, "colour_CIELAB": {"L*": 83, "a*": -1, "b*": 6, "C*": 6}, "sunlight_absorbed_by_an_opaque_piece_percent": 33, "daylight_through_a_10_nm_film_percent": 33, "width_of_hyperbolic_range_eV": 0.0, "absorption_of_a_small_sphere_in_water_um2_per_um3": {"400 to 700 nm": 27, "700 to 1350 nm": 4.9}, "mean_interband_ε2_from_800_to_2500_nm": 44}, "ground_state": {"method": "r²SCAN", "program": "dft", "energy_above_hull_meV_per_atom": 0, "magnetic_order": "none"}, "notes_on_the_results": {"notes": ["The free electrons' plasma energy is 4.75 eV (5.4 across c and 3.2 along c). The plasmon is given for light polarised across c, where the crystal conducts best. That polarisation's ε₁ first rises through zero at 4.81 eV, but with an ε₂ of 4.0 that is too damped to count as a plasmon. With such a loss a zero counts only if its width is under a fifth of its energy, and this one's width is 2.94 eV. The lowest zero that is sharp, or has little loss, is the plasmon at 12.73 eV.", "Up to 8 eV, the mean ε₂ of the transitions between bands has a local peak of 5.3 at 6.1 eV. For light polarised across c, the ε₂ of the transitions between bands is already over 1 at 0.3 eV, the lowest energy that is looked at, so no onset is given. A clear window, in which it stays under 1 just above the plasmon, is looked for only where the plasmon lies under 5 eV.", "At 633 nm, by axis, ε is −6.2 + 14i across c and −16 + 16i along c. Depending on the polarisation, it reflects 58% across c and 73% along c, a contrast of 15 points.", "Between 0.5 and 5 eV, a small sphere of it in water absorbs with its most prominent peak at 4.30 eV, where its cross-section for each volume is 77 μm² per μm³ and ε is −1.8 + 4.5i for the polarisation that absorbs most. The sphere's plasmon needs ε₁ near −3.5 and a small ε₂.", "From 6.12 eV to 7.07 eV, ε₁ is negative for one polarisation and positive for another, and that is the widest of several such stretches. But to count as hyperbolic it has to be larger in size than ε₂ in both, and no such range is 0.05 eV wide. Within that stretch it comes nearest at 6.23 eV, where ε is 0.88 + 4.7i across c and −1.3 + 6.3i along c."]}, "run_times": {"this_property": ["r²SCAN single point with independent-particle optics (10 atoms, 294 k-points, 147-point k-mesh for the optics, 164 bands, k·p interpolation between the k-points): 80 s on 4 vCPUs (AMD EPYC)."]}}